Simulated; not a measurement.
{"material": "amorphous HfO₂", "defect": "O vacancy", "method": "These results are calculated by density functional theory, in the hybrid HSE06 unless a key names another functional. The film is modelled by 6 periodic cells, with no surface, which were chosen from 12 for a low energy and a wide gap. First the learned potential PET-MAD-S 1.6 quenched them from the melt at about 70 K/ps, with springs to keep hot anions from pairing. r²SCAN then aged each by keeping whichever of over 100 local disturbances lowered it, and r²SCAN+rVV10 relaxed it to zero stress. Plain r²SCAN then relaxed its atoms once more. Each site is a random O atom of a cell. The film only relaxes about the defect, and isn't melted or annealed with it. The search can move the defect by a bond or more, and to another place at each charge. Our plane-wave PAW DFT code relaxed each charge at fixed volume and spin, first in r²SCAN (500 eV) from distorted starts and from the neighbouring charges' structures, and then in HSE06 (450 eV) from the best of those, at Γ. Spin–orbit coupling and zero-point motion are left out. Charged cells have Kumagai and Oba's correction, and vertical levels that of Gake et al., both in our own code, with the film's dielectric constants from perturbation theory in r²SCAN, at Γ in one to three of its cells.", "known_error": "In our tests, mostly on vacancies, H and main-group guests in oxides and nitrides, a site's thermodynamic level in HSE06 moved by 0.05 eV in VASP at the same structures (root mean square), by 0.2 in a cell four times as large, and by 0.2 with 60% more starts, which moved a mean of six sites by 0.1. Most hardly moved, and a few by 1 eV or more. Those starts moved HSE06's vertical levels by 0.4 eV, and formation energies in both HSE06 and r²SCAN by 0.2, apart from two sites in Si₃N₄. Where we compared them, HSE06's gaps of such cells lay from about 1.5 eV under measured ones (SiO₂ and AlN) to about 1 over (Nb₂O₅), so whether a level near an edge is in a real film's gap isn't settled.", "check_against_measurements": "In HSE06, eleven vertical levels in amorphous oxides were 0.9 eV from measured absorption, photoemission and detrapping energies (root mean square), which misses our bar of 0.6, though an absorption also has the attraction that these leave out. The error in a change was 1.2 eV, against 2.1 for predicting none. HSE06's thermodynamic levels in two silicate glasses failed against redox potentials in melts: under 80% of pairs were in order, and changes were worse than predicting none. A melt compensates each charge and these cells don't, and the errors follow the defect's charge, by about 1 eV for each unit.", "definitions": "A level is the Fermi level at which two relaxed charges are equal in energy, whatever barrier lies between them. A vertical level keeps the atoms of its first charge, and has no attraction between electron and hole. Each method's edges are its own highest filled and lowest empty levels of the same cell with nothing added. They can be tail states, and they and the film's own traps can lie on the miscoordinated atoms that a fast quench leaves. U is the level at which a charge gains an electron less that at which it loses one. It is given only at sites where every carrier is on or beside the defect, so its mean needn't be the difference of the mean levels. A carrier counts as spread if under about half of it lies in a sphere of 15 atoms' volume. So small a cell can't hold a shallow, hydrogen-like state. A state with no unpaired electron is spin-restricted. Each method has its own state of each charge, which is the lowest that it found, except that one with a spread carrier has to be 0.7 eV lower to count, and one with a carrier trapped elsewhere 0.5 eV. Charges that weren't tried can be lower, as the film itself can trap further carriers. A bond is any contact within 0.45 Å of the covalent radii's sum that no third atom bridges at over 80°. Formation energies have the Fermi level at the method's own valence edge, and exchange atoms with O₂ molecules. They leave out what the glass itself gained, where undoing the defect shows a gain. That as first relaxed is of the vacancy where it was made, with no search. An atom's spin or share is that in its Voronoi cell.", "charges_tried": ["+2", "+1", "0", "−1", "−2"], "site": "8 of 12", "place_angstrom": [10.81, 4.87, 1.8], "bonds_of_the_O_that_was_there_in_r2scan": "Hf at 2.04, Hf at 2.08, Hf at 2.39 Å", "the_host_cells_atoms_by_number_of_bonds_in_r2scan": {"Hf": {"6": 9, "7": 20, "8": 6, "9": 1}, "O": {"2": 1, "3": 37, "4": 32, "5": 2}}, "structure_before_relaxing_made_from_the_r2scan_host": {"lattice_angstrom": [[10.716, 0.198, -0.135], [0.195, 10.856, 0.181], [-0.131, 0.181, 10.721]], "positions_angstrom": {"Hf1": [1.67, 3.96, 5.41], "Hf2": [6.84, 9.04, 3.73], "Hf3": [1.4, 0.49, 5.13], "Hf4": [10.37, 1.7, 2.47], "Hf5": [6.75, 5.89, 2.44], "Hf6": [5.94, 1.47, 8.75], "Hf7": [9.3, 11.17, 10.78], "Hf8": [10.06, 5.91, 7.61], "Hf9": [9.34, 3.9, 4.69], "Hf10": [2.89, 4.46, 9.14], "Hf11": [5.9, 4.32, 7.35], "Hf12": [5.94, 4.17, 10.67], "Hf13": [2.96, 1.64, 7.52], "Hf14": [10.06, 9.2, 4.92], "Hf15": [5.26, 6.97, 9.06], "Hf16": [3.14, 9.58, 9.57], "Hf17": [7.66, 6.71, 5.67], "Hf18": [6.6, 9.41, 0.5], "Hf19": [2.44, 4.19, 1.81], "Hf20": [4.82, 9.37, 6.46], "Hf21": [9.97, 4.2, 0.06], "Hf22": [1.61, 8.99, 2.24], "Hf23": [10.19, 6.52, 2.88], "Hf24": [7.77, 9.19, 8.01], "Hf25": [6.88, 1.93, 2.2], "Hf26": [0.23, 10.12, 8.13], "Hf27": [4.4, 6.13, 4.87], "Hf28": [4.11, 7.13, 1.28], "Hf29": [2.0, 7.46, 6.84], "Hf30": [1.72, 1.21, 0.14], "Hf31": [8.98, 7.84, 10.76], "Hf32": [9.47, 2.66, 7.6], "Hf33": [4.57, 2.64, 4.63], "Hf34": [1.31, 6.86, 10.36], "Hf35": [4.22, 10.75, 2.73], "Hf36": [7.54, 0.67, 5.51], "O37": [5.91, 6.32, 6.53], "O38": [1.08, 9.46, 6.24], "O39": [8.3, 10.36, 4.19], "O40": [10.89, 7.74, 1.1], "O41": [1.42, 5.94, 8.25], "O42": [3.9, 3.96, 0.49], "O43": [8.36, 4.91, 6.44], "O44": [4.77, 8.72, 10.52], "O45": [1.63, 2.27, 1.87], "O46": [2.92, 12.92, 5.52], "O47": [9.86, 4.17, 8.78], "O48": [5.77, 6.01, 0.48], "O49": [3.08, 4.05, 3.8], "O50": [10.38, 2.18, 0.23], "O51": [2.34, 2.45, 9.4], "O52": [8.77, 2.79, 3.06], "O53": [10.02, 6.48, 9.68], "O54": [5.26, 10.09, 4.49], "O55": [4.22, 5.5, 7.98], "O56": [8.57, 6.46, 1.55], "O57": [6.48, 1.84, 4.32], "O58": [3.57, 8.38, 7.98], "O59": [6.67, 10.97, 7.29], "O60": [7.33, 10.84, 9.79], "O61": [0.13, 5.08, 4.43], "O62": [7.0, 8.8, 5.87], "O63": [0.42, 2.4, 4.34], "O64": [8.83, 2.14, 5.75], "O65": [1.35, 4.74, 10.56], "O66": [10.68, 10.97, 4.02], "O67": [6.36, 8.0, 1.96], "O68": [7.37, 2.75, 7.96], "O69": [8.59, 9.35, 1.06], "O70": [3.64, 8.67, 2.54], "O71": [2.53, 3.62, 7.25], "O72": [4.54, 1.8, 2.78], "O73": [8.55, 0.98, 1.52], "O74": [10.65, 4.05, 6.44], "O75": [2.51, 5.83, 5.66], "O76": [3.22, 0.0, 0.67], "O77": [6.55, 5.36, 8.98], "O78": [4.63, 5.95, 2.85], "O79": [8.79, 7.82, 4.11], "O80": [1.26, 8.44, 8.75], "O81": [4.18, 0.38, 8.78], "O82": [0.54, 10.55, 1.32], "O83": [3.32, 10.74, 6.54], "O84": [2.19, -0.24, 3.37], "O85": [8.21, 5.38, 3.88], "O86": [5.37, 4.34, 5.25], "O87": [2.31, 6.24, 1.68], "O88": [6.34, 3.89, 2.11], "O89": [6.27, 7.04, 4.18], "O90": [4.9, 2.24, 6.76], "O91": [5.87, 8.63, 8.04], "O92": [6.27, 1.91, 0.17], "O93": [0.72, 1.14, 7.0], "O94": [8.09, 4.01, 0.23], "O95": [6.27, 10.57, 2.16], "O96": [10.72, 7.36, 6.23], "O97": [2.37, 8.43, 0.4], "O98": [3.75, 7.97, 5.53], "O99": [9.25, 10.14, 6.7], "O100": [8.51, 7.34, 7.49], "O101": [0.61, 8.02, 3.7], "O102": [9.55, 9.42, 9.36], "O103": [4.92, 3.32, 8.99], "O104": [7.22, 8.08, 9.89], "O105": [3.35, 6.57, 10.04], "O106": [1.63, 10.9, 9.43], "O107": [9.58, 1.03, 8.72]}}, "gap_in_hse06_ev": 5.43, "gap_in_r2scan_ev": 4.33, "levels": [{"charges": "+2/+1", "above_valence_edge_in_hse06_ev": 4.22, "below_conduction_edge_in_hse06_ev": 1.21, "above_valence_edge_in_r2scan_ev": 3.34}, {"charges": "+1/0", "above_valence_edge_in_hse06_ev": 3.89, "below_conduction_edge_in_hse06_ev": 1.54, "above_valence_edge_in_r2scan_ev": 3.18}, {"charges": "0/−1", "above_valence_edge_in_hse06_ev": 4.65, "below_conduction_edge_in_hse06_ev": 0.78, "above_valence_edge_in_r2scan_ev": 3.85}, {"charges": "−1/−2", "above_valence_edge_in_hse06_ev": 4.37, "below_conduction_edge_in_hse06_ev": 1.07, "above_valence_edge_in_r2scan_ev": 3.67}, {"charges": "+2/0", "above_valence_edge_in_hse06_ev": 4.06, "below_conduction_edge_in_hse06_ev": 1.37, "above_valence_edge_in_r2scan_ev": 3.26}, {"charges": "0/−2", "above_valence_edge_in_hse06_ev": 4.51, "below_conduction_edge_in_hse06_ev": 0.92, "above_valence_edge_in_r2scan_ev": 3.76}], "vertical_levels": [{"from_charge": "+1", "to_charge": "+2", "above_valence_edge_in_hse06_ev": 2.77, "below_conduction_edge_in_hse06_ev": 2.66}, {"from_charge": "+1", "to_charge": "0", "above_valence_edge_in_hse06_ev": 5.16, "below_conduction_edge_in_hse06_ev": 0.27}, {"from_charge": "0", "to_charge": "+1", "above_valence_edge_in_hse06_ev": 2.78, "below_conduction_edge_in_hse06_ev": 2.65}, {"from_charge": "−1", "to_charge": "0", "above_valence_edge_in_hse06_ev": 3.52, "below_conduction_edge_in_hse06_ev": 1.91}, {"from_charge": "−1", "to_charge": "−2", "above_valence_edge_in_hse06_ev": 5.29, "below_conduction_edge_in_hse06_ev": 0.14}, {"from_charge": "−2", "to_charge": "−1", "above_valence_edge_in_hse06_ev": 3.52, "below_conduction_edge_in_hse06_ev": 1.91}], "u_by_charge_in_hse06_ev": {"+1": -0.33, "0": 0.76, "−1": -0.29}, "neutral_formation_energy_as_first_relaxed_in_hse06_ev": 6.3, "neutral_formation_energy_as_first_relaxed_in_r2scan_ev": 6.56, "states_in_hse06": [{"charge": "+2", "unpaired_electrons": 0, "lowest_of_the_charges_tried_at_fermi_levels": "below 4.06 eV", "formation_energy_in_hse06_ev": -2.18, "formation_energy_in_r2scan_ev": -0.35, "correction_included_in_hse06_ev": 0.23, "O_atoms_that_moved_over_1.2_angstrom_and_may_have_moved_the_defect": 2, "unpaired_electrons_tried_in_either_method": [0], "starts": {"HSE06": 1, "r²SCAN": 12}, "largest_force_ev_per_angstrom": 0.012, "relaxed_positions_of_atoms_that_moved_over_0.15_angstrom": {"Hf5": [7.08, 5.71, 2.22], "Hf11": [5.71, 4.32, 7.4], "Hf12": [5.74, 4.11, 10.75], "Hf15": [5.25, 6.97, 8.8], "Hf17": [7.45, 6.61, 5.58], "Hf20": [4.79, 9.2, 6.3], "Hf21": [9.89, 4.36, 0.19], "Hf27": [4.02, 5.97, 4.44], "Hf28": [4.27, 7.27, 1.17], "Hf31": [9.15, 8.0, 10.78], "Hf32": [9.3, 2.84, 7.73], "Hf34": [1.35, 6.98, 10.11], "O37": [5.98, 6.36, 6.87], "O40": [11.14, 7.67, 1.05], "O44": [4.86, 8.75, 10.4], "O47": [9.66, 4.37, 8.92], "O48": [5.67, 5.9, 0.75], "O50": [10.3, 2.36, 0.32], "O51": [2.17, 2.49, 9.38], "O53": [10.04, 6.69, 9.55], "O56": [8.82, 6.53, 1.53], "O58": [3.62, 8.22, 7.91], "O59": [6.82, 11.01, 7.3], "O62": [6.79, 8.61, 5.68], "O65": [1.35, 4.95, 10.65], "O68": [7.28, 2.86, 8.04], "O77": [6.35, 5.28, 9.14], "O78": [3.22, 6.07, 2.47], "O86": [5.2, 4.47, 5.31], "O87": [0.26, 4.72, 2.01], "O88": [6.19, 3.85, 2.27], "O89": [6.0, 6.67, 3.94], "O91": [5.89, 8.78, 8.0], "O93": [0.87, 1.09, 6.97], "O94": [7.98, 4.35, 0.62], "O97": [2.5, 8.38, 0.35], "O98": [3.67, 7.8, 5.39], "O100": [8.48, 7.4, 7.31], "O103": [4.79, 3.26, 9.03], "O104": [7.36, 8.1, 9.86], "O107": [9.67, 1.17, 8.73]}}, {"charge": "+1", "unpaired_electrons": 1, "carriers": "on or beside the defect", "formation_energy_in_hse06_ev": 2.04, "formation_energy_in_r2scan_ev": 3.0, "correction_included_in_hse06_ev": 0.04, "O_atoms_that_moved_over_1.2_angstrom_and_may_have_moved_the_defect": 1, "atoms_with_most_spin": [{"atom": "Hf9", "spin": 0.3, "from_where_the_vacancy_was_made_angstrom": 3.0, "bonds": "O at 2.05, O at 2.08, O at 2.13, O at 2.15, O at 2.17, O at 2.21 Å"}, {"atom": "Hf4", "spin": 0.29, "from_where_the_vacancy_was_made_angstrom": 3.2, "bonds": "O at 2.08, O at 2.13, O at 2.15, O at 2.18, O at 2.25, O at 2.25, O at 2.41 Å"}], "unpaired_electrons_tried_in_either_method": [1], "starts": {"HSE06": 1, "r²SCAN": 23}, "largest_force_ev_per_angstrom": 0.005, "relaxed_positions_of_atoms_that_moved_over_0.15_angstrom": {"Hf4": [10.49, 1.78, 2.32], "Hf9": [9.57, 3.84, 4.23], "Hf11": [6.15, 4.39, 7.34], "Hf14": [9.94, 9.44, 4.91], "Hf19": [2.76, 4.14, 1.82], "Hf23": [10.09, 6.76, 3.03], "Hf25": [6.67, 1.82, 2.08], "Hf32": [9.59, 2.66, 7.39], "Hf36": [7.52, 0.92, 5.61], "O39": [8.15, 10.47, 4.31], "O42": [4.04, 3.94, 0.4], "O43": [8.2, 5.0, 6.74], "O45": [1.78, 2.33, 1.77], "O47": [10.1, 4.07, 8.68], "O49": [3.21, 4.03, 3.87], "O50": [10.48, 2.09, 0.09], "O51": [2.54, 2.47, 9.43], "O52": [9.93, 3.77, 2.09], "O61": [0.39, 5.09, 3.98], "O63": [0.58, 2.41, 4.24], "O64": [8.95, 2.29, 5.48], "O65": [1.31, 4.7, 10.78], "O68": [7.43, 2.46, 7.54], "O73": [8.55, 1.2, 1.57], "O74": [10.56, 4.24, 6.16], "O85": [8.34, 5.46, 3.95], "O88": [6.59, 3.87, 2.03], "O90": [4.82, 2.08, 6.75], "O94": [8.14, 3.75, -0.19], "O96": [10.78, 7.18, 6.21], "O99": [9.18, 10.28, 6.73], "O101": [0.52, 8.19, 3.73], "O103": [5.23, 3.31, 8.89], "O106": [1.72, 10.99, 9.27]}}, {"charge": "0", "unpaired_electrons": 0, "carriers": "on or beside the defect", "lowest_of_the_charges_tried_at_fermi_levels": "above 4.06 eV and below 4.51 eV", "formation_energy_in_hse06_ev": 5.93, "formation_energy_in_r2scan_ev": 6.18, "O_atoms_that_moved_over_1.2_angstrom_and_may_have_moved_the_defect": 1, "other_minima": [{"uncorrected_energy_over_this_in_hse06_ev": 0.37, "unpaired_electrons": 0}, {"uncorrected_energy_over_this_in_hse06_ev": 0.82, "unpaired_electrons": 2}], "unpaired_electrons_tried_in_either_method": [0, 2], "starts": {"HSE06": 3, "r²SCAN": 32}, "largest_force_ev_per_angstrom": 0.039, "relaxed_positions_of_atoms_that_moved_over_0.15_angstrom": {"O87": [0.18, 4.72, 1.94]}}, {"charge": "−1", "unpaired_electrons": 1, "carriers": "on or beside the defect", "formation_energy_in_hse06_ev": 10.59, "formation_energy_in_r2scan_ev": 10.03, "correction_included_in_hse06_ev": 0.08, "O_atoms_that_moved_over_1.2_angstrom_and_may_have_moved_the_defect": 1, "shortest_new_or_shortened_unbridged_contacts_between_the_films_cations": ["Hf21–Hf23 at 3.34 Å"], "atoms_with_most_spin": [{"atom": "Hf21", "spin": 0.31, "from_where_the_vacancy_was_made_angstrom": 1.9, "bonds": "O at 2.04, O at 2.05, O at 2.08, O at 2.08, O at 2.40, Hf at 3.34 Å"}, {"atom": "Hf23", "spin": 0.12, "from_where_the_vacancy_was_made_angstrom": 1.8, "bonds": "O at 1.98, O at 1.99, O at 2.13, O at 2.18, O at 2.29, Hf at 3.34 Å"}, {"atom": "Hf31", "spin": 0.1, "from_where_the_vacancy_was_made_angstrom": 3.3, "bonds": "O at 2.02, O at 2.06, O at 2.07, O at 2.08, O at 2.09, O at 2.29, O at 2.74 Å"}], "unpaired_electrons_tried_in_either_method": [1], "starts": {"HSE06": 1, "r²SCAN": 30}, "largest_force_ev_per_angstrom": 0.04, "relaxed_positions_of_atoms_that_moved_over_0.15_angstrom": {"Hf1": [1.58, 3.81, 5.42], "Hf4": [10.35, 1.83, 2.38], "Hf5": [7.13, 5.79, 2.23], "Hf6": [6.03, 1.49, 8.89], "Hf9": [9.14, 3.98, 4.74], "Hf12": [5.71, 4.17, 10.71], "Hf16": [3.48, 9.59, 9.25], "Hf17": [7.45, 6.73, 5.76], "Hf18": [6.69, 9.24, 0.56], "Hf19": [2.44, 4.05, 1.86], "Hf20": [4.84, 8.97, 6.37], "Hf21": [10.18, 4.42, 0.1], "Hf22": [1.74, 9.1, 2.02], "Hf23": [10.95, 6.42, 2.65], "Hf27": [4.13, 6.07, 4.59], "Hf29": [1.91, 7.42, 6.71], "Hf31": [9.01, 7.52, 11.01], "Hf32": [9.32, 2.75, 7.7], "Hf34": [1.33, 7.06, 10.07], "O37": [5.94, 6.65, 7.06], "O40": [11.08, 7.85, 0.86], "O45": [1.75, 2.17, 1.84], "O46": [3.06, 12.69, 5.5], "O50": [10.38, 2.36, 0.3], "O53": [10.06, 6.62, 9.54], "O56": [9.04, 6.75, 2.27], "O58": [3.62, 7.98, 7.97], "O59": [7.13, 11.21, 7.61], "O60": [7.3, 10.84, 10.04], "O61": [-0.01, 4.91, 4.25], "O62": [6.92, 9.18, 6.08], "O67": [6.62, 7.86, 2.09], "O68": [7.36, 2.9, 8.12], "O69": [8.7, 9.22, 1.02], "O75": [2.3, 5.72, 5.54], "O76": [3.06, -0.02, 0.81], "O77": [6.5, 5.23, 9.11], "O78": [4.9, 5.89, 2.77], "O79": [8.48, 7.95, 4.47], "O80": [1.22, 8.43, 8.52], "O81": [4.26, 0.56, 9.02], "O83": [3.54, 10.43, 7.05], "O85": [7.7, 5.3, 4.11], "O86": [5.22, 4.54, 5.41], "O87": [2.32, 6.18, 2.15], "O88": [6.48, 3.84, 1.97], "O89": [5.81, 7.4, 4.65], "O91": [5.71, 9.01, 8.29], "O92": [6.47, 2.04, 0.17], "O93": [0.91, 1.08, 6.94], "O94": [8.34, 5.2, 0.55], "O96": [10.67, 7.3, 6.08], "O97": [2.51, 8.44, 0.19], "O98": [3.43, 7.86, 5.4], "O101": [0.63, 8.18, 3.52], "O102": [9.55, 9.54, 9.25], "O105": [3.3, 6.44, 10.12], "O106": [1.85, 10.84, 9.3], "O107": [9.76, 1.14, 8.78]}}, {"charge": "−2", "unpaired_electrons": 0, "carriers": "on or beside the defect", "lowest_of_the_charges_tried_at_fermi_levels": "above 4.51 eV", "formation_energy_in_hse06_ev": 14.95, "formation_energy_in_r2scan_ev": 13.7, "correction_included_in_hse06_ev": 0.27, "O_atoms_that_moved_over_1.2_angstrom_and_may_have_moved_the_defect": 1, "shortest_new_or_shortened_unbridged_contacts_between_the_films_cations": ["Hf21–Hf23 at 3.20 Å"], "unpaired_electrons_tried_in_either_method": [0], "starts": {"HSE06": 1, "r²SCAN": 23}, "largest_force_ev_per_angstrom": 0.038, "relaxed_positions_of_atoms_that_moved_over_0.15_angstrom": {"Hf5": [7.1, 5.81, 2.22], "Hf9": [9.18, 3.94, 4.73], "Hf12": [5.69, 4.18, 10.71], "Hf17": [7.47, 6.64, 5.71], "Hf18": [6.68, 9.23, 0.54], "Hf19": [2.46, 4.03, 1.88], "Hf20": [4.77, 9.18, 6.37], "Hf21": [10.15, 4.45, 0.12], "Hf22": [1.66, 9.12, 2.13], "Hf23": [10.91, 6.39, 2.55], "Hf27": [4.2, 6.09, 4.7], "Hf31": [9.01, 7.52, 11.02], "Hf32": [9.27, 2.76, 7.7], "O37": [5.95, 6.49, 7.0], "O40": [10.98, 8.06, 0.93], "O45": [1.81, 2.14, 1.88], "O47": [9.76, 4.27, 8.84], "O50": [10.42, 2.39, 0.33], "O53": [10.02, 6.67, 9.49], "O56": [8.97, 6.78, 2.29], "O58": [3.62, 8.17, 8.0], "O59": [7.13, 11.23, 7.62], "O60": [7.27, 10.86, 10.04], "O61": [-0.03, 4.96, 4.29], "O62": [6.87, 9.37, 6.0], "O67": [6.55, 7.87, 2.09], "O68": [7.3, 2.9, 8.13], "O75": [2.34, 5.76, 5.58], "O77": [6.46, 5.24, 9.13], "O79": [8.48, 7.96, 4.53], "O83": [3.41, 10.63, 6.66], "O85": [7.71, 5.25, 4.09], "O86": [5.26, 4.49, 5.39], "O87": [2.21, 6.19, 1.87], "O88": [6.46, 3.84, 1.98], "O89": [5.88, 7.37, 4.62], "O91": [5.82, 8.89, 8.17], "O92": [6.41, 2.04, 0.17], "O93": [0.88, 1.09, 6.97], "O94": [8.3, 5.2, 0.57], "O98": [3.5, 7.89, 5.49], "O100": [8.46, 7.41, 7.37], "O107": [9.68, 1.15, 8.79]}}]}